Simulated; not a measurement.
{"series": "Permittivity and gap: a (hkl) superlattice of anatase TiO₂ and HfO₂, with 2 and 1 planes of cations in turn, stress-free", "what_changes": "the layers' plane", "about": "These values are gathered from the members' own records, and the series may have further members that aren't given here. A pair of members is compared in the methods that have both. The methods disagree on it if two put it in opposite orders, each by more than any stated margin, and it's otherwise too close to tell if one is within that margin. Signs are counted likewise. A percentage is null where the mean size is within the margin. Agreement between methods doesn't show that they're right.", "quantities": [{"quantity": "1000 over the static permittivity normal to the layers", "methods_and_checks": ["DFT in VASP at 0 K, in small ordered cells, from structures that the learned potential PET-MAD proposed. Each functional has its own relaxations. A ferroelectric cell's permittivity is that of one frozen domain. So a dopant or strain that makes it more polar can lower it here, and yet raise it at room temperature, by bringing the Curie point nearer. No such permittivity has a check against measurements. Of the checks against measurements that bear on such cells, r²SCAN+rVV10 passed 1 and missed 2, as the members' records say. None was of a superlattice."], "members": [{"member": "(001)", "r²SCAN+rVV10": 49.2, "PBEsol": 46.9, "LDA": 49.9}, {"member": "(100)", "note": "Its own record lists a doubt.", "r²SCAN+rVV10": 20.4, "PBEsol": 19.1, "LDA": 24.3}], "agreement": {"margin": 0.5, "all methods": {"on_each_member's_sign": {"agree": 2, "disagree": 0}, "on_each_pair's_order": {"agree": 1, "disagree": 0}}, "PBEsol against r²SCAN+rVV10": {"on_each_member's_sign": {"agree": 2, "disagree": 0}, "on_each_pair's_order": {"agree": 1, "disagree": 0}, "mean_difference": -1.8, "mean_absolute_difference_as_percent_of_the_mean_size": 5.2, "mean_absolute_difference_in_changes_between_members_as_percent_of_their_mean_size": 3.5}, "LDA against r²SCAN+rVV10": {"on_each_member's_sign": {"agree": 2, "disagree": 0}, "on_each_pair's_order": {"agree": 1, "disagree": 0}, "mean_difference": 2.3, "mean_absolute_difference_as_percent_of_the_mean_size": 6.6, "mean_absolute_difference_in_changes_between_members_as_percent_of_their_mean_size": 11.1}}}, {"quantity": "1000 over the mean static permittivity", "methods_and_checks": ["DFT in VASP at 0 K, in small ordered cells, from structures that the learned potential PET-MAD proposed. Each functional has its own relaxations. A ferroelectric cell's permittivity is that of one frozen domain. So a dopant or strain that makes it more polar can lower it here, and yet raise it at room temperature, by bringing the Curie point nearer. No such permittivity has a check against measurements. Of the checks against measurements that bear on such cells, r²SCAN+rVV10 passed 1 and missed 2, as the members' records say. None was of a superlattice."], "members": [{"member": "(001)", "r²SCAN+rVV10": 26.5, "PBEsol": 24.5, "LDA": 24.6}, {"member": "(100)", "note": "Its own record lists a doubt.", "r²SCAN+rVV10": 18.3, "PBEsol": 15.7, "LDA": 23.3}], "agreement": {"margin": 0.4, "all methods": {"on_each_member's_sign": {"agree": 2, "disagree": 0}, "on_each_pair's_order": {"agree": 1, "disagree": 0}}, "PBEsol against r²SCAN+rVV10": {"on_each_member's_sign": {"agree": 2, "disagree": 0}, "on_each_pair's_order": {"agree": 1, "disagree": 0}, "mean_difference": -2.3, "mean_absolute_difference_as_percent_of_the_mean_size": 10.3, "mean_absolute_difference_in_changes_between_members_as_percent_of_their_mean_size": 7.3}, "LDA against r²SCAN+rVV10": {"on_each_member's_sign": {"agree": 2, "disagree": 0}, "on_each_pair's_order": {"agree": 1, "disagree": 0}, "mean_difference": 1.55, "mean_absolute_difference_as_percent_of_the_mean_size": 15.4, "mean_absolute_difference_in_changes_between_members_as_percent_of_their_mean_size": 84.1}}}, {"quantity": "the permittivity between fields of ±1 MV/cm normal to the layers", "methods_and_checks": ["DFT in VASP at 0 K, in small ordered cells, from structures that the learned potential PET-MAD proposed. Each functional has its own relaxations. Of the checks against measurements that bear on such cells, r²SCAN+rVV10 passed none and missed 1, as the members' records say. None was of a superlattice."], "members": [{"member": "(001)", "r²SCAN+rVV10": 20.3, "PBEsol": 21.3, "LDA": 20.1}, {"member": "(100)", "note": "Its own record lists a doubt.", "r²SCAN+rVV10": 48.4, "PBEsol": 51.5, "LDA": 40.9}], "agreement": {"margin": 1.2, "all methods": {"on_each_member's_sign": {"agree": 2, "disagree": 0}, "on_each_pair's_order": {"agree": 1, "disagree": 0}}, "PBEsol against r²SCAN+rVV10": {"on_each_member's_sign": {"agree": 2, "disagree": 0}, "on_each_pair's_order": {"agree": 1, "disagree": 0}, "mean_difference": 2.05, "mean_absolute_difference_as_percent_of_the_mean_size": 6.0, "mean_absolute_difference_in_changes_between_members_as_percent_of_their_mean_size": 7.5}, "LDA against r²SCAN+rVV10": {"on_each_member's_sign": {"agree": 2, "disagree": 0}, "on_each_pair's_order": {"agree": 1, "disagree": 0}, "mean_difference": -3.85, "mean_absolute_difference_as_percent_of_the_mean_size": 11.2, "mean_absolute_difference_in_changes_between_members_as_percent_of_their_mean_size": 26.0}}}, {"quantity": "the gap, in eV", "methods_and_checks": ["DFT in VASP at 0 K, in small ordered cells, from structures that the learned potential PET-MAD proposed. Each functional has its own relaxations, but for the hybrids and any G₀W₀, which are on the r²SCAN+rVV10 structures. Of the checks against measurements that bear on such cells, HSE06 passed 1 and missed none, as the members' records say. None was of a superlattice."], "members": [{"member": "(001)", "r²SCAN+rVV10": 2.75, "PBEsol": 2.39, "LDA": 2.28, "HSE06": 3.92, "dielectric-dependent hybrid": 4.0}, {"member": "(100)", "note": "Its own record lists a doubt.", "r²SCAN+rVV10": 2.76, "PBEsol": 2.36, "LDA": 2.37, "HSE06": 3.92, "dielectric-dependent hybrid": 3.94}], "agreement": {"margin": 0.02, "all methods": {"on_each_member's_sign": {"agree": 2, "disagree": 0}, "on_each_pair's_order": {"agree": 0, "disagree": 1}}, "PBEsol against r²SCAN+rVV10": {"on_each_member's_sign": {"agree": 2, "disagree": 0}, "on_each_pair's_order": {"agree": 0, "disagree": 0, "too_close_to_tell": 1}, "mean_difference": -0.38, "mean_absolute_difference_as_percent_of_the_mean_size": 13.8, "mean_absolute_difference_in_changes_between_members_as_percent_of_their_mean_size": null}, "LDA against r²SCAN+rVV10": {"on_each_member's_sign": {"agree": 2, "disagree": 0}, "on_each_pair's_order": {"agree": 0, "disagree": 0, "too_close_to_tell": 1}, "mean_difference": -0.43, "mean_absolute_difference_as_percent_of_the_mean_size": 15.6, "mean_absolute_difference_in_changes_between_members_as_percent_of_their_mean_size": null}, "HSE06 against r²SCAN+rVV10": {"on_each_member's_sign": {"agree": 2, "disagree": 0}, "on_each_pair's_order": {"agree": 0, "disagree": 0, "too_close_to_tell": 1}, "mean_difference": 1.17, "mean_absolute_difference_as_percent_of_the_mean_size": 42.3, "mean_absolute_difference_in_changes_between_members_as_percent_of_their_mean_size": null}, "dielectric-dependent hybrid against r²SCAN+rVV10": {"on_each_member's_sign": {"agree": 2, "disagree": 0}, "on_each_pair's_order": {"agree": 0, "disagree": 0, "too_close_to_tell": 1}, "mean_difference": 1.22, "mean_absolute_difference_as_percent_of_the_mean_size": 44.1, "mean_absolute_difference_in_changes_between_members_as_percent_of_their_mean_size": null}}}]}